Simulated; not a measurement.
{"material": "amorphous SiO₂/largely crystalline HfO₂ with an oxide layer of 50% Nd and 50% W", "family": "dipole layers between amorphous silica and largely crystalline hafnia", "design": {"dopant": "W", "codopant": "Nd", "share": 50}, "added_cations_1e14_per_cm2": {"Nd": 3.63, "W": 3.63}, "method": "Learned potentials made this structure. NEP89 quenched the two films, and PET-MAD relaxed them, and then, with every mass set to 25 u, melted the middle of the stack at 5000 K, held it at 3200 K for 4.5 ps, cooled it to 1400 K in 9 ps and then to 100 K, and relaxed it. r²SCAN in our DFT code at 500 eV (PAW, Γ point, dipole correction) then relaxed it for up to 12 steps, towards 0.12 eV/Å. Atoms tagged 0 stayed where the potentials put them, and those tagged 2 moved as one body. The undoped stacks' and crystalline oxides' values were calculated beforehand in our DFT code, with the same PAW files. A threshold shift is the vacuum step of a blank, which is the same stack with a layer of HfO₂, less this stack's. The learned potential is poor for open 4f shells, so it melted La in place of Nd, and only the DFT relaxation tells the two apart. There Nd is trivalent, with its 4f electrons held in the core, so their levels are left out of the gap.", "check_against_measurements": "This method missed its check: for six elements, differences between mean shifts were 0.32 V off, where 0.25 was allowed and predicting no change gives 0.44. That supports a large change's direction, and not its size. The other quantities are unchecked. No measured shift was compared for Nd. No measured shift was compared for W.", "limits": "There is no silicon channel, gate metal or fixed charge, and the layer was put at the interface by hand. The potentials have no explicit long-range electrostatics. PET-MAD's energies favour large dipoles more than r²SCAN's do, so it probably exaggerates differences between layers. The slab's free faces can set its gap. The melt's height is fixed by an assumed volume for each oxide, which the added thickness mostly repeats.", "note": "This is one small glass. Its step scatters from glass to glass by 0.6 to 1.2 V, depending on the layer, so only the mean of many is a prediction. A state's shares are as our DFT code divides it among the atoms, and another division would give other shares.", "caution": "Some of these results are doubtful; see the notes after them.", "zero_of_the_shifts": "The blank only adds HfO₂ to HfO₂, which should shift nothing, yet its vacuum step lies 0.26 ± 0.05 V from that of the stack with no layer, for an unknown cause. So the zero of these shifts is unsure by about that much, and those from the blank were mostly more negative than the measured ones.", "threshold_shift_of_all_cells_V": {"mean": -0.322, "standard_error": 0.081, "cells": 128, "mean_from_the_stack_with_no_layer": -0.058}, "r2SCAN": {"vacuum_step_hafnia_less_silica_eV": -1.274, "slab_gap_eV": 3.381, "highest_filled_state_shares": {"O": 0.97, "Si": 0.01, "Hf": 0.02, "W": 0.01, "Nd": 0.0}, "lowest_empty_state_shares": {"O": 0.39, "Si": 0.0, "Hf": 0.08, "W": 0.51, "Nd": 0.01}, "threshold_shift_V": 0.247, "largest_force_left_eV_per_angstrom": 2.25, "dopants": {"Nd": {"effective_coordination_number": 5.51, "oxygen_bond_angstrom": 2.417, "share_of_its_oxygens_on_Si": 0.29, "share_of_its_oxygens_on_Hf": 0.48}, "W": {"effective_coordination_number": 4.45, "oxygen_bond_angstrom": 1.825, "share_of_its_oxygens_on_Si": 0.16, "share_of_its_oxygens_on_Hf": 0.58}}, "Si_O_Si_bridges": 45, "oxygens_on_one_Si": 6, "O_O_bonds": 0}, "structure_from_the_learned_potentials": {"cell_angstrom": [10.5, 10.5, 30.0], "elements": "O Si O Si O O O O O O Si O Si O O O O Si O Si O O O Si O O Si O O O O Si Si Si O O Si O Si O O O O O O O Si Si Si O Si O Si Si O Si O O O O Si O Si Si O O O O O O Si O O Hf O O O O O O O Hf O O Hf O O Hf Hf Hf Hf O O O O O Hf O O O O O Hf O Hf Hf Hf O Hf O Hf Hf O O O Hf O Hf Hf O O O O Hf O O O O O O Hf O O Hf O O Hf O O Hf Hf O O O O W W O O O O O O O O W Nd O O O O O Nd O Nd W O Nd O O", "tags": "10001100010110110101101110011001111100011100111000100111100001000000010011211212221112221112221121211221212112211211211221221222211222112112221111111111111111111111111111", "positions_angstrom": [[1.592, 3.553, 9.933], [8.499, 0.38, 6.397], [6.005, 5.307, 7.989], [9.253, 5.872, 6.932], [9.665, 2.231, 12.837], [6.801, 4.095, 10.098], [2.183, 1.842, 8.177], [8.112, 10.235, 7.84], [0.698, 2.908, 6.257], [2.739, 10.113, 11.128], [9.8, 2.844, 7.104], [8.163, 5.034, 12.2], [0.996, 2.136, 9.309], [5.594, 0.103, 7.37], [3.119, 4.94, 11.675], [8.61, 0.785, 10.896], [1.512, 9.627, 7.846], [7.038, 0.47, 10.843], [10.091, 1.973, 8.441], [9.091, 6.98, 9.803], [4.256, 4.028, 9.538], [7.318, 10.379, 5.385], [6.498, 1.272, 9.509], [4.135, 6.067, 12.338], [3.847, 6.105, 13.909], [7.854, 5.862, 6.099], [1.434, 7.113, 6.082], [10.149, 10.035, 12.444], [2.728, 8.04, 9.749], [1.994, 0.681, 5.817], [9.397, 4.352, 7.47], [10.249, 8.556, 11.862], [9.942, 1.047, 11.783], [3.087, 3.702, 10.591], [1.333, 8.106, 12.062], [6.714, 9.515, 9.98], [5.011, 2.874, 6.182], [5.503, 6.865, 5.881], [4.252, 7.87, 5.889], [9.686, 8.407, 10.339], [1.654, 1.296, 13.062], [0.636, 1.261, 10.628], [9.069, 6.907, 8.195], [4.816, 9.271, 5.173], [10.008, 5.895, 10.653], [3.844, 7.631, 11.948], [6.991, 5.386, 11.079], [2.5, 8.381, 8.238], [2.096, 2.129, 6.573], [8.59, 2.023, 6.374], [2.706, 8.518, 11.26], [5.71, 4.23, 5.601], [5.738, 3.947, 8.865], [9.667, 5.787, 12.263], [7.567, 6.675, 10.291], [2.84, 0.917, 12.088], [0.1, 5.046, 13.315], [1.685, 7.072, 7.702], [0.053, 6.23, 5.964], [9.991, 10.393, 6.091], [1.025, 9.971, 6.316], [5.647, 5.756, 11.864], [6.66, 10.376, 8.552], [6.28, 5.552, 6.388], [3.852, 8.416, 7.356], [5.303, 1.534, 5.3], [3.381, 3.003, 6.148], [5.571, 2.79, 7.726], [1.128, 8.597, 5.488], [0.216, 3.255, 18.172], [5.718, 0.02, 5.747], [2.946, 6.941, 5.397], [8.083, 5.452, 17.589], [10.035, 6.771, 20.693], [6.424, 9.163, 23.007], [4.479, 5.222, 17.619], [1.43, 7.659, 20.49], [6.422, 3.916, 23.008], [4.069, 0.374, 13.027], [8.174, 3.59, 24.819], [8.174, 8.841, 24.82], [4.672, 5.03, 23.302], [9.545, 7.38, 12.769], [8.167, 7.761, 21.085], [3.397, 1.14, 16.799], [9.923, 9.164, 23.003], [1.18, 1.148, 24.766], [8.172, 10.279, 23.293], [6.782, 1.063, 17.107], [4.654, 3.749, 19.023], [8.385, 4.119, 19.185], [9.926, 1.189, 22.812], [4.674, 1.148, 24.766], [2.92, 3.917, 23.009], [1.393, 1.392, 16.327], [8.524, 0.464, 16.47], [4.674, 10.278, 23.294], [6.628, 10.113, 18.462], [1.171, 3.588, 24.827], [4.656, 7.326, 16.142], [4.869, 2.325, 17.62], [6.423, 6.44, 22.817], [2.922, 7.694, 24.398], [7.884, 2.516, 18.004], [2.922, 2.441, 24.394], [9.979, 1.682, 17.062], [9.923, 2.443, 24.394], [5.651, 4.563, 15.296], [3.067, 0.952, 20.616], [1.169, 8.841, 24.821], [1.173, 5.028, 23.301], [10.091, 1.094, 20.682], [6.399, 4.558, 19.613], [2.926, 1.194, 22.806], [8.423, 10.472, 21.037], [3.356, 7.885, 20.906], [4.669, 3.588, 24.822], [6.6, 6.398, 20.703], [5.269, 8.544, 17.69], [9.926, 3.913, 23.008], [8.166, 1.151, 24.764], [3.685, 8.24, 18.917], [1.179, 6.4, 24.77], [1.172, 10.28, 23.293], [4.599, 6.281, 20.933], [2.928, 6.444, 22.814], [2.922, 9.168, 23.012], [9.923, 6.44, 22.817], [8.175, 6.4, 24.772], [8.303, 5.261, 21.058], [8.057, 9.129, 19.598], [6.421, 1.19, 22.808], [4.674, 8.837, 24.82], [6.424, 7.692, 24.398], [2.776, 0.552, 18.638], [6.458, 7.726, 19.213], [9.923, 7.696, 24.396], [0.955, 5.104, 21.197], [6.443, 0.716, 12.319], [6.421, 2.442, 24.392], [8.175, 5.03, 23.299], [4.673, 6.397, 24.776], [4.852, 10.276, 16.635], [1.236, 10.43, 21.152], [4.265, 2.499, 20.474], [5.293, 1.601, 13.716], [4.314, 5.548, 15.849], [3.916, 2.038, 14.934], [2.528, 5.031, 15.704], [1.949, 8.626, 16.21], [5.637, 3.137, 12.998], [7.209, 8.034, 16.642], [9.664, 8.099, 19.069], [8.042, 5.877, 14.82], [3.378, 2.246, 11.287], [0.972, 3.95, 19.709], [8.021, 3.504, 14.16], [10.078, 0.401, 18.779], [9.497, 2.975, 20.375], [4.216, 9.833, 21.106], [10.122, 5.368, 19.213], [9.716, 3.024, 15.561], [1.49, 7.162, 14.765], [6.561, 1.534, 15.03], [1.252, 9.012, 18.289], [8.352, 6.693, 16.339], [2.609, 4.292, 19.112], [1.2, 3.064, 14.336], [1.413, 2.39, 20.582], [10.05, 7.223, 16.256]]}, "structure_after_r2SCAN": {"cell_angstrom": [10.5, 10.5, 30.0], "elements": "O Si O Si O O O O O O Si O Si O O O O Si O Si O O O Si O O Si O O O O Si Si Si O O Si O Si O O O O O O O Si Si Si O Si O Si Si O Si O O O O Si O Si Si O O O O O O Si O O Hf O O O O O O O Hf O O Hf O O Hf Hf Hf Hf O O O O O Hf O O O O O Hf O Hf Hf Hf O Hf O Hf Hf O O O Hf O Hf Hf O O O O Hf O O O O O O Hf O O Hf O O Hf O O Hf Hf O O O O W W O O O O O O O O W Nd O O O O O Nd O Nd W O Nd O O", "tags": "10001100010110110101101110011001111100011100111000100111100001000000010011211212221112221112221121211221212112211211211221221222211222112112221111111111111111111111111111", "positions_angstrom": [[1.625, 3.506, 9.989], [8.499, 0.38, 6.397], [6.005, 5.307, 7.989], [9.253, 5.872, 6.932], [9.54, 1.986, 12.651], [6.87, 4.015, 10.039], [2.183, 1.842, 8.177], [8.112, 10.235, 7.84], [0.698, 2.908, 6.257], [2.724, 10.059, 10.987], [9.8, 2.844, 7.104], [8.331, 4.841, 12.214], [1.005, 2.112, 9.316], [5.594, 0.103, 7.37], [3.245, 4.924, 11.692], [8.711, 0.315, 10.761], [1.512, 9.627, 7.846], [7.148, -0.02, 10.826], [10.091, 1.973, 8.441], [9.231, 6.849, 9.808], [4.266, 4.071, 9.523], [7.318, 10.379, 5.385], [6.496, 1.056, 9.727], [4.329, 6.035, 12.265], [4.131, 6.152, 13.86], [7.854, 5.862, 6.099], [1.434, 7.113, 6.082], [10.343, 9.864, 12.439], [2.782, 7.945, 9.721], [1.994, 0.681, 5.817], [9.397, 4.352, 7.47], [10.464, 8.367, 11.903], [9.958, 0.8, 11.674], [3.138, 3.676, 10.602], [1.581, 7.983, 12.125], [6.726, 9.241, 9.768], [5.011, 2.874, 6.182], [5.503, 6.865, 5.881], [4.252, 7.87, 5.889], [9.909, 8.224, 10.377], [1.886, 1.253, 13.002], [0.657, 1.161, 10.58], [9.069, 6.907, 8.195], [4.816, 9.271, 5.173], [10.138, 5.703, 10.602], [4.068, 7.594, 11.821], [7.162, 5.231, 11.087], [2.5, 8.381, 8.238], [2.096, 2.129, 6.573], [8.59, 2.023, 6.374], [2.867, 8.469, 11.204], [5.71, 4.23, 5.601], [5.738, 3.947, 8.865], [9.872, 5.547, 12.232], [7.732, 6.554, 10.364], [3.016, 0.847, 11.972], [0.329, 4.748, 13.223], [1.685, 7.072, 7.702], [0.053, 6.23, 5.964], [9.991, 10.393, 6.091], [1.025, 9.971, 6.316], [5.818, 5.589, 11.883], [6.66, 10.376, 8.552], [6.28, 5.552, 6.388], [3.852, 8.416, 7.356], [5.303, 1.534, 5.3], [3.381, 3.003, 6.148], [5.571, 2.79, 7.726], [1.128, 8.597, 5.488], [0.493, 2.384, 17.9], [5.718, 0.02, 5.747], [2.946, 6.941, 5.397], [8.677, 4.745, 17.502], [10.434, 5.808, 20.402], [6.855, 8.077, 22.661], [4.906, 4.11, 17.112], [1.809, 6.68, 20.259], [6.853, 2.83, 22.662], [4.289, 0.1, 12.676], [8.606, 2.504, 24.473], [8.605, 7.755, 24.474], [5.103, 3.944, 22.956], [9.825, 7.139, 12.782], [8.547, 6.702, 20.682], [3.597, -0.032, 16.342], [10.354, 8.078, 22.658], [1.612, 0.062, 24.421], [8.604, 9.193, 22.948], [7.088, 0.176, 16.802], [5.042, 2.683, 18.642], [8.844, 3.137, 18.9], [10.357, 0.103, 22.467], [5.106, 0.062, 24.42], [3.352, 2.831, 22.663], [1.709, 0.821, 16.001], [8.852, -0.436, 16.166], [5.106, 9.192, 22.949], [6.884, 9.359, 18.36], [1.602, 2.502, 24.481], [5.434, 6.526, 16.131], [5.154, 1.22, 17.337], [6.854, 5.354, 22.471], [3.354, 6.608, 24.052], [8.266, 1.617, 17.694], [3.354, 1.355, 24.048], [10.262, 0.854, 16.695], [10.355, 1.357, 24.049], [6.021, 4.117, 14.612], [3.519, -0.048, 20.28], [1.6, 7.755, 24.475], [1.604, 3.942, 22.955], [10.499, 0.069, 20.318], [6.788, 3.584, 19.194], [3.357, 0.108, 22.46], [8.882, 9.39, 20.63], [3.733, 6.846, 20.642], [5.1, 2.502, 24.476], [6.96, 5.342, 20.362], [5.564, 7.867, 17.635], [10.358, 2.827, 22.662], [8.597, 0.065, 24.418], [3.904, 7.301, 18.638], [1.61, 5.314, 24.424], [1.603, 9.194, 22.947], [4.968, 5.233, 20.599], [3.359, 5.358, 22.468], [3.353, 8.082, 22.666], [10.354, 5.354, 22.471], [8.606, 5.314, 24.426], [8.682, 4.209, 20.763], [8.351, 8.078, 19.187], [6.853, 0.104, 22.462], [5.106, 7.751, 24.474], [6.855, 6.606, 24.053], [3.212, -0.46, 18.314], [6.612, 6.867, 19.098], [10.355, 6.61, 24.05], [1.463, 4.066, 20.884], [6.723, -0.182, 12.372], [6.852, 1.356, 24.046], [8.606, 3.944, 22.953], [5.105, 5.311, 24.43], [5.388, 9.374, 16.217], [1.668, 9.394, 20.767], [4.687, 1.519, 20.177], [5.706, 1.009, 13.537], [4.769, 4.94, 15.533], [4.394, 1.291, 14.851], [2.909, 4.652, 15.338], [2.692, 8.74, 15.932], [6.076, 2.474, 12.724], [8.12, 7.484, 17.091], [10.076, 7.134, 18.742], [8.576, 5.628, 14.98], [3.502, 2.201, 11.19], [1.397, 2.951, 19.4], [8.212, 3.217, 14.111], [10.645, -0.457, 18.37], [9.919, 1.956, 20.103], [4.642, 8.803, 20.778], [10.594, 4.407, 18.991], [9.926, 2.429, 15.415], [2.058, 7.04, 14.576], [7.021, 1.055, 14.843], [1.621, 8.162, 18.108], [9.182, 6.174, 16.519], [3.01, 3.281, 18.722], [1.426, 2.832, 14.439], [1.851, 1.366, 20.222], [10.953, 6.594, 16.242]]}, "notes_on_the_results": {"known_limit": "Where our DFT code holds a lanthanide's 4f shell in the core, it uses pslibrary's PAW files with an added f projector. That projector was set by agreement with VASP, so a repeat in VASP isn't wholly independent. "}, "run_times": ["melt and quench of 2 cells with the learned potential PET-MAD, 64 runs (170 atoms): 2,180 to 5,684 s each on 4 vCPUs (AMD EPYC, Intel Xeon).", "r²SCAN relaxation in our DFT code, 128 runs (170 atoms): 143 to 1,262 s each on 16 vCPUs (AMD EPYC, Intel Xeon).", "HSE06 single point in our DFT code, 4 runs (170 atoms): 430 to 771 s each on 16 vCPUs (AMD EPYC, Intel Xeon)."]}